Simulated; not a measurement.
{"series": "Guests making the same hops into vacancies of amorphous W₂N, in which only the guest changes", "guest": "Ga", "host": "amorphous W₂N", "what": "One Ga atom on a site of W, hopping into a vacancy of that site's element beside it. A real glass needn't diffuse by vacancies, which can close up, above all when it's warm.", "method": "Plane-wave PAW DFT in our DFT code, in neutral cells at the host's own lattice, with a Gaussian smearing of 0.1 eV and no vibrational terms. r²SCAN relaxed the atoms to about 0.025 eV/Å, and ran climbing-image elastic bands to 0.06, at the one k-point (¼, ¼, ¼) and without the program's default test that a top has only one unstable direction. Its energies are single points with a search for lower electronic states, on a shifted 2×2×2 mesh, with a smooth cutoff centred on 510 eV, and are extrapolated to no smearing. PBEsol and RPBE have the same structures, scaled to the host's volume in that functional, with no relaxation or search of their own, so a very low barrier can come out negative. They start from r²SCAN's state, or for a foreign guest from V to Ni afresh, with a moment on it.", "search": "The learned potential PET-MAD-S 1.6 tried 24 random vacancies, each with up to three of its nearest like atoms. 23 stayed open at both ends of a hop with a barrier, and each took its easiest such hop. r²SCAN ran 12 of them for the host's own atom, and these are among those that it confirmed. So they aren't a fair sample of all its sites, and probably favour that atom over a guest. A guest starts from that atom's band. The potential also relaxed three bowed paths for it, and r²SCAN ran the lowest that went another way, if that was about as low. Other neighbours' hops, and the vacancy's way back round the guest, weren't tried.", "definitions": "The substitution energy is that of exchanging a host atom for the guest, with both elements as reservoirs. It and the binding count from any lower state to which the host relaxed once its atom was put back (host_settled_by_eV). A vacancy's formation energy is against its own element too. The binding is positive where the guest makes the vacancy cheaper to form. The barrier is the path's top over its start. The activation over the host's own atom is the guest's barrier, less that atom's on the same hop and less the binding. An element's reference is its crystal, relaxed in each functional: orthorhombic (α) Ga; body-centred cubic W. A rate is (kT/h) exp(−barrier/kT), with that prefactor assumed, for a guest that is already at the start. It ignores the hop back, and so is no rate of diffusion. Neighbours lie within 0.45 Å of the sum of the two covalent radii. Charges and volumes are Bader's, and are null where the program warned of unstable basins at or beside the guest, and for Be, whose charges proved erratic. Moments are Hirshfeld's, and in a host that is otherwise no magnet a small one on the cell alone may be an artefact. atoms_near lists those within 3.6 Å of the guest, by their x, y and z from it in Å. band is at the one k-point, and gives each image's distance of the guest from its start in Å, and its energy in eV. Of the other bands, an unfinished one was usually stopped as too high, so its top is no saddle, and one to no well ends under 0.05 eV below its top. band's_warnings are the program's own codes. estimated_change_at_a_relaxed_volume_eV comes from the pressures and the bulk modulus, and isn't included in any value.", "lab_check": "This sort of host hasn't been checked. In metallic glasses, changes between guests in the main method's mean activation over the host's own atom missed those in measured activation energies of diffusion by 105% of their size.", "known_errors": "Sites differ, and one guest's barriers in one host scatter by a median 60% of their mean. A missed path leaves a barrier too high. Twice as many bowed paths from another seed moved 48 barriers by a mean of 0.000 eV (0.0% of their mean size). Going from the one k-point to the mesh moved 1309 barriers of voids and vacancies by a mean of 0.05 eV (5% of their mean size), and a 3×3×3 mesh then moved 16 voids' barriers by a mean of 0.02 eV (1% of their mean size). VASP's r²SCAN, on the same structures, differed from 23 barriers by a mean of 0.005 eV (0.5% of their mean size). The test of a top's order left 13 voids' barriers unchanged, 12 of them in metallic glasses. Three more, in trial cells of nitrides, gave no comparison, as the repeat found a lower start. No larger cell was tried.", "the_host": {"cells": "3 periodic cells with no surface, chosen from four or five for a low energy and no strong Bragg peak, though so small a cell can be partly ordered or demixed. Learned potentials quenched them from the melt (PET-MAD-S 1.6 at about 300 K/ps), with springs to keep hot anions from pairing. The learned PET-MAD-S 1.6 annealed each briefly and kept whichever of 520 or more local disturbances, swaps of unlike atoms among them, lowered it, and r²SCAN relaxed it to about zero stress. Such a glass can still settle further, and a deposited film can be more porous, less pure or crystalline.", "atoms_in_a_cell": {"N": 36, "W": 72}, "in_r²SCAN_without_spin": {"density_g_cm3": 16.05, "one_cell's_rough_bulk_modulus_GPa": 280, "states_at_the_Fermi_level_per_eV_and_atom": 0.44, "mean_Bader_charges_e": {"N": -1.51, "W": 0.76}}}, "over_the_hops": {"on_W_sites": {"substitution_energy_eV": {"count": 4, "mean": {"r²SCAN": -0.25, "PBEsol": -0.19, "RPBE": -0.12}, "r²SCAN's_range": [-0.5, 0.15], "r²SCAN's_standard_error": 0.15, "methods'_agreement_beyond_0.05_eV": {"on_each_member's_sign": {"agree": 3, "disagree": 0, "too_close_to_tell": 1}, "on_each_pair's_order": {"agree": 5, "disagree": 0, "too_close_to_tell": 1}}}, "binding_to_the_vacancy_eV": {"count": 4, "mean": {"r²SCAN": 0.04, "PBEsol": 0.07, "RPBE": 0.1}, "r²SCAN's_range": [-0.47, 0.34], "r²SCAN's_standard_error": 0.18, "methods'_agreement_beyond_0.05_eV": {"on_each_member's_sign": {"agree": 4, "disagree": 0}, "on_each_pair's_order": {"agree": 6, "disagree": 0}}}, "barrier_eV": {"count": 1, "mean": {"r²SCAN": 2.01, "PBEsol": 2.03, "RPBE": 2.02}, "methods'_agreement_beyond_0.05_eV": {"on_each_member's_sign": {"agree": 1, "disagree": 0}}}, "activation_over_the_host's_own_atom_eV": {"count": 1, "mean": {"r²SCAN": -0.92, "PBEsol": -1.05, "RPBE": -0.88}, "methods'_agreement_beyond_0.05_eV": {"on_each_member's_sign": {"agree": 1, "disagree": 0}}}}}, "hops": [{"hop": 1, "cell": 1, "between_sites_of": "W", "no_barrier": "From both sites the guest relaxed to within 1 Å of one place, so it makes no hop between them.", "substitution_energy_eV": {"r²SCAN": -0.5, "PBEsol": -0.54, "RPBE": -0.4}, "binding_to_the_vacancy_eV": {"r²SCAN": -0.47, "PBEsol": -0.45, "RPBE": -0.35}, "barrier_of_the_host's_own_atom_eV": {"r²SCAN": 1.27, "PBEsol": 1.15, "RPBE": 1.23}, "vacancy's_formation_energy_with_no_guest_eV": {"r²SCAN": 0.19, "PBEsol": 0.34, "RPBE": 0.08}, "in_r²SCAN": {"with_no_vacancy": {"distance_from_the_site_Å": 0.6, "neighbours": {"W": {"count": 10, "shortest_Å": 2.52, "mean_Å": 2.77}}, "charge_e": -0.14, "volume_Å³": 12.9, "moment_μB": 0.0}, "at_the_start": {"neighbours": {"W": {"count": 8, "shortest_Å": 2.59, "mean_Å": 2.83}}, "charge_e": 0.15, "volume_Å³": 14.7, "moment_μB": 0.0}}}, {"hop": 2, "cell": 1, "between_sites_of": "W", "no_barrier": "From both sites the guest relaxed to within 1 Å of one place, so it makes no hop between them.", "substitution_energy_eV": {"r²SCAN": -0.17, "PBEsol": -0.18, "RPBE": -0.04}, "binding_to_the_vacancy_eV": {"r²SCAN": 0.12, "PBEsol": 0.1, "RPBE": 0.16}, "barrier_of_the_host's_own_atom_eV": {"r²SCAN": 1.78, "PBEsol": 1.6, "RPBE": 1.62}, "vacancy's_formation_energy_with_no_guest_eV": {"r²SCAN": 1.09, "PBEsol": 1.42, "RPBE": 1.06}, "in_r²SCAN": {"with_no_vacancy": {"distance_from_the_site_Å": 0.1, "neighbours": {"W": {"count": 11, "shortest_Å": 2.58, "mean_Å": 2.83}}, "charge_e": -0.12, "volume_Å³": 13.7, "moment_μB": 0.0}, "at_the_start": {"neighbours": {"W": {"count": 11, "shortest_Å": 2.56, "mean_Å": 2.91}}, "charge_e": -0.09, "volume_Å³": 15.4, "moment_μB": 0.0, "atoms_near": "W -1.70 1.49 1.20; W 2.02 -1.14 -1.12; W -2.07 -1.40 1.16; W 0.83 1.18 -2.38; W 0.76 -2.30 1.43; W 2.44 0.29 1.62; W -0.34 -2.81 -0.97; W -0.37 -0.26 3.00; W 0.19 3.13 -0.28; W 0.68 2.23 2.23; W -0.75 -0.84 -3.02; N 2.00 2.43 -1.01"}}}, {"hop": 3, "cell": 2, "between_sites_of": "W", "doubts": ["Some of these results are doubtful; see the notes after them."], "barrier_eV": {"r²SCAN": 2.01, "PBEsol": 2.03, "RPBE": 2.02}, "end_over_start_eV": {"r²SCAN": 2.01, "PBEsol": 2.03, "RPBE": 2.02}, "substitution_energy_eV": {"r²SCAN": 0.15, "PBEsol": 0.32, "RPBE": 0.26}, "binding_to_the_vacancy_eV": {"r²SCAN": 0.19, "PBEsol": 0.29}, "activation_over_the_host's_own_atom_eV": {"r²SCAN": -0.92, "PBEsol": -1.05, "RPBE": -0.88}, "barrier_of_the_host's_own_atom_eV": {"r²SCAN": 2.74, "PBEsol": 2.79, "RPBE": 2.66}, "vacancy's_formation_energy_with_no_guest_eV": {"PBEsol": 0.62, "RPBE": 0.01}, "log10_of_the_hop's_rate_per_s": {"100 °C": {"r²SCAN": -14.3, "PBEsol": -14.5, "RPBE": -14.4, "spread": 0.2}, "400 °C": {"r²SCAN": -1.9, "PBEsol": -2.0, "RPBE": -2.0, "spread": 0.1}}, "in_r²SCAN": {"with_no_vacancy": {"distance_from_the_site_Å": 0.8, "neighbours": {"N": {"count": 1, "shortest_Å": 2.08, "mean_Å": 2.08}, "W": {"count": 9, "shortest_Å": 2.64, "mean_Å": 2.82}}, "charge_e": 0.13, "volume_Å³": 13.7, "moment_μB": 0.0}, "at_the_start": {"neighbours": {"N": {"count": 1, "shortest_Å": 2.15, "mean_Å": 2.15}, "W": {"count": 9, "shortest_Å": 2.66, "mean_Å": 2.85}}, "charge_e": 0.1, "volume_Å³": 14.7, "moment_μB": 0.0}, "at_the_top": {"neighbours": {"N": {"count": 4, "shortest_Å": 2.06, "mean_Å": 2.21}, "W": {"count": 6, "shortest_Å": 2.65, "mean_Å": 2.9}}, "charge_e": 0.95, "volume_Å³": 12.4, "moment_μB": 0.0}, "moving_most_across_the_top": "the guest", "at_the_end": {"neighbours": {"N": {"count": 4, "shortest_Å": 2.06, "mean_Å": 2.21}, "W": {"count": 6, "shortest_Å": 2.65, "mean_Å": 2.9}}, "charge_e": 0.95, "volume_Å³": 12.4, "moment_μB": 0.0}, "jump_Å": 2.57, "neighbours_left_behind": 6, "other_atoms_that_moved_over_1_Å": [], "band": [[0.0, 0.0], [0.1, 0.02], [0.2, 0.06], [0.4, 0.2], [0.6, 0.26], [0.7, 0.31], [1.1, 0.6], [1.4, 0.95], [1.8, 1.61], [2.0, 1.79], [2.6, 2.02]], "band's_warnings": ["barrier_unreliable"], "moved_with_spin": false, "rise_in_the_cell's_pressure_from_start_to_top_GPa": 0.23, "estimated_change_at_a_relaxed_volume_eV": {"barrier": 0.0}}, "notes_on_the_results": {"doubts": ["The end lies under 0.05 eV below the top, on the band or in the single points, so the guest may fall straight back."]}}, {"hop": 4, "cell": 3, "between_sites_of": "W", "no_barrier": "From both sites the guest relaxed to within 1 Å of one place, so it makes no hop between them.", "substitution_energy_eV": {"r²SCAN": -0.48, "PBEsol": -0.36, "RPBE": -0.28}, "binding_to_the_vacancy_eV": {"r²SCAN": 0.34, "PBEsol": 0.35, "RPBE": 0.35}, "barrier_of_the_host's_own_atom_eV": {"r²SCAN": 0.93, "PBEsol": 0.78, "RPBE": 0.89}, "vacancy's_formation_energy_with_no_guest_eV": {"PBEsol": 1.9, "RPBE": 1.42}, "in_r²SCAN": {"with_no_vacancy": {"distance_from_the_site_Å": 0.0, "neighbours": {"W": {"count": 10, "shortest_Å": 2.6, "mean_Å": 2.79}}, "charge_e": -0.2, "volume_Å³": 14.3, "moment_μB": 0.0}, "at_the_start": {"neighbours": {"W": {"count": 8, "shortest_Å": 2.56, "mean_Å": 2.74}}, "charge_e": -0.16, "volume_Å³": 15.8, "moment_μB": 0.0, "atoms_near": "W -0.46 -2.51 -0.08; W 1.71 2.03 0.19; W 0.48 1.42 -2.24; W -1.64 -0.94 1.94; W -1.12 1.80 1.70; W -0.72 -1.03 -2.43; W 1.92 -1.68 1.28; W 2.83 -0.11 -1.02; N 0.22 3.00 -0.95; N -2.50 2.13 -0.56"}}}], "run_times": ["r²SCAN relaxations and elastic bands in our DFT code, for a hop into a vacancy, 4 runs (107 atoms): 28 to 108 s each on one H200.", "searches for lower electronic states, and single points in r²SCAN, PBEsol and RPBE, in our DFT code, 7 runs (107 to 108 atoms): 32 to 92 s each on one H200.", "a search for paths on the learned potential PET-MAD-S 1.6, 4 runs (107 atoms): 36 to 404 s each on 4 vCPUs (AMD EPYC, Intel Xeon).", "r²SCAN relaxations and elastic bands in our DFT code, for a hop into a vacancy, 4 runs (107 atoms): 122 to 771 s each on 16 vCPUs (AMD EPYC, Intel Xeon).", "searches for lower electronic states, and single points in r²SCAN, PBEsol and RPBE, in our DFT code, 8 runs (107 to 108 atoms): 517 to 3,883 s each on 16 vCPUs (AMD EPYC, AMD EPYC 9755, Intel Xeon).", "r²SCAN relaxations in our DFT code, of a guest on the host's site, 4 runs (108 atoms): 114 to 222 s each on 8 vCPUs (AMD EPYC).", "r²SCAN relaxation of an element's crystal in our DFT code, 2 runs (1 to 4 atoms): 9 to 23 s each on 8 vCPUs (AMD EPYC).", "PBEsol relaxation of an element's crystal in our DFT code, 2 runs (1 to 4 atoms): 7 to 18 s each on 8 vCPUs (AMD EPYC).", "RPBE relaxation of an element's crystal in our DFT code, 2 runs (1 to 4 atoms): 8 to 18 s each on 8 vCPUs (AMD EPYC)."]}